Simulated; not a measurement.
{"material": "amorphous Si₆₃Al₃₇ oxynitride with 24% N", "nominal_atomic_percent": {"Al": 14.12, "N": 14.84, "O": 47.0, "Si": 24.04}, "how_its_cells_were_made": "The learned potential PET-MAD-S 1.6 cooled 6 melts of about 101 atoms (starting temperature 3500 to 4300 K) at 78 to 96 K/ps, with its pressure corrected to DFT's, to 45% of their starting temperature, and then to 300 K in a few ps. VASP, in r²SCAN+rVV10 without spin, then relaxed each glass's atoms and volume at 0 K. Springs kept the hot anions from pairing. So fast a quench leaves more disorder than a real glass has, and the composition may really crystallise or unmix.", "cell": "Number 5 of 6. One cell's values scatter about the glass's.", "atoms_in_the_cell": {"Al": 13, "N": 15, "O": 47, "Si": 25}, "structure": {"method": "A learned potential's quench, last relaxed in r²SCAN+rVV10 by our DFT code.", "cubic_cell_side_angstrom": 10.716, "positions_angstrom": {"Al": [[4.52, 5.94, 9.53], [0.56, 2.29, 9.68], [6.93, 0.34, 3.96], [3.84, 8.09, 6.94], [0.16, 1.26, 5.63], [5.47, 9.33, 2.7], [6.73, 4.62, 7.22], [5.12, 4.43, 2.13], [5.8, 3.7, 9.95], [1.03, 4.09, 6.94], [1.23, 5.13, 9.89], [8.89, 5.05, 9.99], [6.71, 5.65, 4.64]], "N": [[0.89, 4.64, 0.96], [6.03, 0.24, 8.23], [8.83, 9.98, 7.99], [10.37, 6.06, 9.52], [2.72, 4.48, 6.29], [7.71, 0.75, 10.41], [4.6, 2.33, 9.86], [0.44, 8.1, 0.83], [4.78, 9.41, 6.08], [5.02, 0.27, 3.7], [0.7, 0.19, 7.04], [5.98, 9.53, 0.98], [9.79, 3.11, 10.56], [7.14, 0.46, 5.78], [4.0, 8.61, 3.52]], "O": [[3.06, 4.67, 9.75], [8.26, 1.79, 8.31], [10.52, 0.76, 9.48], [5.66, 4.83, 8.61], [8.3, 4.91, 8.25], [2.54, 9.01, 7.52], [1.95, 6.95, 10.07], [0.28, 2.34, 2.21], [2.42, 6.47, 1.98], [3.31, 8.68, 0.91], [8.84, 8.59, 5.4], [1.13, 2.79, 5.65], [2.03, 2.19, 10.54], [4.35, 5.61, 3.26], [7.56, 0.72, 2.37], [2.69, 1.2, 2.57], [3.97, 6.5, 7.78], [6.83, 4.88, 2.97], [5.99, 7.17, 4.4], [2.67, 10.59, 5.31], [5.44, 5.1, 5.95], [4.91, 7.61, 9.92], [9.85, 8.89, 3.13], [8.19, 5.84, 0.71], [9.34, 2.01, 5.91], [0.46, 0.63, 4.08], [9.12, 7.3, 7.52], [0.89, 3.68, 8.62], [4.11, 10.27, 9.86], [0.56, 10.56, 1.62], [8.4, 6.75, 3.35], [7.46, 3.51, 10.22], [8.8, 9.5, 0.91], [0.26, 8.86, 8.95], [3.33, 3.89, 1.43], [3.64, 2.54, 4.56], [6.86, 8.65, 7.13], [10.49, 5.19, 6.52], [3.6, 6.91, 5.48], [9.32, 4.29, 2.45], [6.88, 3.05, 6.55], [5.31, 4.94, 0.4], [5.19, 2.68, 2.5], [1.89, 4.34, 3.6], [3.36, 0.85, 7.77], [7.88, 5.55, 5.98], [7.15, 9.24, 3.54]], "Si": [[4.65, 9.0, 10.71], [4.42, 7.05, 4.01], [8.42, 2.24, 10.03], [3.26, 3.19, 10.56], [7.64, 0.24, 8.79], [2.43, 3.53, 4.91], [8.45, 8.64, 6.98], [7.47, 10.46, 1.06], [4.51, 0.83, 8.96], [4.0, 9.9, 4.67], [3.94, 5.55, 6.42], [10.26, 9.3, 1.62], [2.12, 4.86, 2.07], [9.13, 5.76, 7.08], [2.09, 7.64, 0.9], [10.39, 3.58, 1.43], [8.52, 8.34, 3.84], [6.13, 10.1, 6.72], [8.22, 5.48, 2.26], [2.36, 10.51, 6.95], [10.52, 10.31, 8.36], [0.3, 7.55, 9.89], [7.89, 1.84, 6.52], [4.13, 1.71, 3.22], [1.05, 0.99, 2.66]]}}, "density": {"method": "The volume that VASP's r²SCAN+rVV10 gave after the learned potential's quench.", "known_error": "It was 4% from the measured density (root mean square) in 45 oxide glasses and dense films.", "g_per_cm3": 2.72}, "thermal_conductivity": {"method": "Calculated by the harmonic theory of Allen and Feldman, in r²SCAN+rVV10 without spin, by our plane-wave PAW DFT code. That relaxed the cell's atoms again at its volume, to 0.003 eV/Å, and found its force constants by perturbation theory, at 500 eV and Γ. They were interpolated to 4×4×4 wavevectors, with the long-ranged forces of the Born charges. A mode's diffusivity sums its couplings to the others by the heat flux, and we gave that sum's delta function a Gaussian's standard deviation of 1.6 meV, which is four spacings of the lower half of the modes. The modes have Bose–Einstein statistics, and the structure is frozen at every temperature. Anharmonicity, the long free paths of sound waves, any electrons' heat and a film's interfaces are left out.", "known_error": "It usually reads low, and it failed its check on films. For about 55 bulk oxide glasses at room temperature, it gave a median 0.8 of the measured value, and 0.65 to 1.1 for eight in ten. About a quarter of those were measured as diffusivities, which we multiplied by our own heat capacities. For 19 oxide and nitride films the median was 0.8 too, but that range was 0.5 to 1.6, and it predicted the changes between one laboratory's films no better than assuming none. In–Zn and In–Ga–Zn oxides read 0.45 to 0.75, and no oxide of Hf or Zr could be checked. Other temperatures are nearly unchecked, and the cold values can be much lower still, as Si₃N₄'s was at 100 K.", "at_300_k_w_per_m_k": 1.2, "along_x_y_and_z_at_300_k_w_per_m_k": [1.21, 1.26, 1.14], "by_temperature_w_per_m_k": {"100 K": 0.503, "150 K": 0.763, "200 K": 0.954, "250 K": 1.1, "300 K": 1.2, "400 K": 1.34, "500 K": 1.43, "600 K": 1.48}}, "dielectric_response": {"method": "Perturbation theory in r²SCAN+rVV10 by our DFT code, on a shifted 2×2×2 mesh, with the ions' part from the harmonic modes at Γ. One soft mode can dominate that part in a cell.", "known_error": "These weren't themselves checked against measurements. In 356 oxide cells both constants were a median 2% above those of a method in VASP, whose static constant erred by about 25% against measured oxides. That one was 1.6 to 1.8 times too high for five of nine films with much La or Zr, and only 0.4 to 0.6 of the four highest measured constants, those of Nb₂O₅, SrTa₂O₆, LaLuO₃ and a bismuth borate.", "electronic_dielectric_constant": 2.77, "static_dielectric_constant": 6.24, "mean_born_charges_e": {"Al": 2.74, "N": -2.11, "O": -1.8, "Si": 3.23}}, "run_times": ["r²SCAN+rVV10 relaxation, perturbation theory with a field and Allen–Feldman sums in our DFT code (100 atoms): 453 s on 16 vCPUs (AMD EPYC)."]}